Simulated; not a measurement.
{"formula": "Bi4Ti3O12", "space_group": "Aea2", "property": "effective masses", "method": {"name": "r²SCAN without spin–orbit coupling or phonons, as the bare bands' conductivity masses, averaged over each edge's carriers at 300 K", "program": "The DFT code and BoltzTraP2 26.3.1", "known_error": "Without spin–orbit coupling, masses in compounds of Tl, Pb, Bi, Po or At can be far off, and in our tests on two lead chalcogenides were about four times the measured ones or more."}, "notes": ["A carrier's mass is the harmonic mean over directions.", "The distance to the next band is the least at one k-point, among the states within 0.1 eV of the edge.", "Spin–orbit coupling on its heavy atoms can change the masses markedly.", "Values are capped at 50 mₑ. A heavier mass is only rough, and the interpolation's noise can make it far too light.", "Coordinates of k are in the reciprocal axes of the conventional cell.", "The remaining notes are on the crystal's structure and ground state.", "A crystal with this formula and space group has been made, but this one began from another, predicted structure, and needn't have the same arrangement of atoms.", "With spin–orbit coupling a gap in r²SCAN is usually too narrow, so it needn't be nearer the real one than the gap without."], "caution": "Some of these results are doubtful; see the notes after them.", "values": {"electron_mass_mₑ": 1.4, "electron_masses_by_direction_mₑ": {"along c": 0.95, "along b": 0.96, "along a": "over 50"}, "electron_density_of_states_mass_mₑ": 2.5, "effective_density_of_conduction_states_at_300_K_per_cm3": 9.7e+19, "conduction_bottom_at": "Γ", "distance_to_the_next_conduction_band_eV": 0.0, "hole_mass_mₑ": 1.8, "hole_masses_by_direction_mₑ": {"along b": 1.2, "along c": 1.3, "along a": "over 50"}, "hole_density_of_states_mass_mₑ": 2.1, "effective_density_of_valence_states_at_300_K_per_cm3": 7.7e+19, "valence_top_at": "zone-boundary point k = (0, 0, 1)", "distance_to_the_next_valence_band_eV": 0.0}, "structure": {"cell": {"a": 33.125, "b": 5.444, "c": 5.53}, "sites": [["Bi", "8b", 0.0666, 0.0441, 0], ["Bi", "8b", 0.2118, 0.5064, 0.4657], ["Ti", "4a", 0, 0, 0.5583], ["Ti", "8b", 0.1281, 0.0224, 0.5563], ["O", "8b", 0.0044, 0.2405, 0.8503], ["O", "8b", 0.0589, 0.4882, 0.1072], ["O", "8b", 0.1158, 0.2561, 0.8342], ["O", "8b", 0.1177, 0.2716, 0.3359], ["O", "8b", 0.1814, 0.018, 0.5745], ["O", "8b", 0.2499, 0.2591, 0.259]], "relaxed_in": "r²SCAN", "starting_structure": "a calculated one from the Alexandria database"}, "ground_state": {"method": "r²SCAN", "program": "dft", "energy_above_hull_meV_per_atom": 14, "magnetic_order": "none"}, "notes_on_the_results": {"notes": ["Electrons, whose edge lies at Γ: 0.95 mₑ along c, 0.96 along b and 320 along a, with a harmonic mean of 1.43. Their density-of-states mass, with all bands and valleys, is 2.46 mₑ. Two bands meet at the edge, to within 5 meV.", "Holes, whose edge lies at the zone-boundary point k = (0, 0, 1): 1.19 mₑ along b, 1.28 along c and over 890 along a, with a harmonic mean of 1.85. Their density-of-states mass, with all bands and valleys, is 2.11 mₑ. Two bands meet at the edge, to within 5 meV.", "With spin–orbit coupling the conduction bottom is at the zone-boundary point k = (0.5, 0, 0), so the electrons' masses may differ from these.", "The remaining notes are on the crystal's structure and ground state.", "The crystal lies 14 meV per atom above another structure of this formula, one from the Materials Project in space group Pc.", "The ground state's band edges weren't searched for again with spin–orbit coupling, so its gap with that may be too wide.", "Without spin–orbit coupling, a wide gap in r²SCAN of an oxide of Bi is typically within about 10% of the measured edge of absorption."]}, "run_times": {"this_property": ["r²SCAN single point with band energies, 6 runs (38 atoms, 32 k-points): from 16 s (bands at 4 k-points) to 3.4 min (bands at 320 k-points) on 16 vCPUs (AMD EPYC), summing to 9.5 min.", "BoltzTraP2, band interpolation and Boltzmann transport (38 atoms, 18 bands, 199 irreducible k-points): 15 s on 4 vCPUs (AMD EPYC).", "Together these used 2.5 vCPU-hours."]}}